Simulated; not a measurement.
{"formula": "Li8PbO6", "space_group": "R-3", "property": "point defect", "of": {"defect": "Sm on Pb's site"}, "method": {"name": "r²SCAN supercell at one k-point, searched from several starting structures in PBEsol, corrected for its size, and set against HSE06's band edges, with the 4f electrons of Sm held in the core, as many as Sm³⁺ has", "program": "VASP 6.6.1, with our DFT code for the band edges and the permittivity, and pydefect 0.10.1 for the correction", "known_error": "This sort of defect wasn't checked systematically, but donors' levels deeper than 0.1 eV were 0.4 eV from measured ones on average, and anion vacancies' 0.6 eV; any level at which the 4f shell of Sm gains or loses an electron is missing, and so is any charge that needs one, and localised holes were up to 0.8 eV too deep; formation energies were 0.5 eV off for Schottky and Frenkel pairs, nearly all in halides, and a like calculation of neutral oxygen vacancies was 0.8 eV off."}, "notes": ["Charges from +3 to −1 were calculated, in a supercell of 90 atoms whose images lie 9.9 Å apart. There, at one mean-value k-point, away from Γ, VASP relaxed 17 defect structures with PBEsol, and then, with r²SCAN, the best at each charge that the defect held. A relaxation stops, often at its first step in the second functional, once it is predicted to gain under 4 meV more in the first or 8 meV in the second, and that gain is counted. One that runs out of steps may have up to 50 meV left. The size correction (after Kumagai and Oba) uses a static permittivity of 11.9 to 12.2 by axis.", "The 4f electrons of Sm are held in the core, so any band edge, level or trapping that they would bring is left out.", "Only the nearest neighbours are listed, so longer bonds may be left out. In such a compound of Pb, HSE06's gap may be too wide as well as too narrow, and the levels' depths err with it. The edges' error also passes into the formation energies of charged states, and of those with a shallow or localised carrier.", "The remaining notes are on the crystal's structure and ground state.", "The gap in r²SCAN is typically 20 to 30% too narrow, by our tests."], "caution": "Some of these results are doubtful; see the notes after them.", "values": {"host_band_gap_eV": 4.08, "stable_charges": [0, -1], "further_charges_may_be_stable": true, "transition_levels": [{"charges": "0/-1", "above_valence_band_eV": 1.47, "below_conduction_band_eV": 2.61, "kind": "hole localised at the defect"}], "formation_energy_with_fermi_level_at_valence_band_top_eV": {"+1": 2.25, "0": 1.91, "-1": 3.38}, "formation_energy_with_fermi_level_in_mid_gap_eV": 1.34, "growth_for_these_energies": {"favours_the_defect": "most", "chemical_potentials_from_elements_at_0_K_eV": {"Sm": -7.71, "Pb": -1.7}, "in_equilibrium_with": ["O₂ gas at 1000 K and 1 bar", "solid Li₂O from the Materials Project", "solid LiSmO₂ from the Materials Project"]}, "unpaired_electrons_outside_4f_shells": {"0": 1, "-1": 0}, "capture_of_a_carrier": {"charge_before": 0, "captures": "electron", "zero_phonon_line_eV": 2.61, "relaxation_energy_eV": 0.82, "mean_phonon_energy_meV": 71, "huang_rhys_factor": 11.5, "classical_barrier_to_nonradiative_capture_eV": 0.97, "emission_peak_if_radiative_eV": 1.79, "emission_width_at_300_K_eV": 0.61}}, "structure": {"cell": {"a": 5.521, "c": 15.626}, "sites": [["Li", "6c", 0, 0, 0.3491], ["Li", "18f", 0.0199, 0.3712, 0.8787], ["Pb", "3a", 0, 0, 0], ["O", "18f", 0.0083, 0.3559, 0.7507]], "relaxed_in": "r²SCAN", "starting_structure": "a measured one from the Crystallography Open Database"}, "ground_state": {"method": "r²SCAN", "program": "our DFT code", "energy_above_hull_meV_per_atom": 0, "magnetic_order": "none"}, "notes_on_the_results": {"notes": ["Aligned by the mean electrostatic potential, HSE06's valence-band top lies 0.76 eV below r²SCAN's, and its conduction-band bottom 0.23 eV above r²SCAN's, whose gap is 3.10 eV with the supercell's settings. These values leave out spin–orbit coupling, which widens the ground state's gap by 0.02 eV. Unless it is said below, a deep level stays put while those edges move, so its depth changes by that edge's shift.", "At the level (0/−1) the hole is localised on and around one O (one with 5 Li and 1 Sm neighbours). Its energy is taken from the orbital that it empties, in the distorted cell with that orbital filled, since r²SCAN would spread it out, and moves with the valence-band top from r²SCAN to HSE06. It isn't known whether the defect can turn positive, since no starting structure put a second hole into the first one's distortion.", "At a charge of −1, it has 6 O at 2.29 Å and 6 Li at 2.77 Å, where Pb had 6 O at 2.19 Å and 6 Li at 2.75 Å. At a charge of 0 the defect has the localised hole. 45% of its orbital is on one O, with 34% on another O, 4.5 Å away. The first O's 5 bonds to Li, of 1.81 to 2.07 Å, lengthen by between 0.04 and 0.23 Å, and its bond to Sm, of 2.29 Å, shortens by 0.03 Å.", "At a charge of +1 it or the atoms near it can rearrange, but the best such structure that was found misses being stable by 0.34 eV where it comes nearest: it has 6 O at 2.19 to 2.34 Å and 1 Li at 2.65 Å, where Pb had 6 O at 2.19 Å and 1 Li at 2.75 Å, and lies 0.3 Å off the site, and 2 O atoms have moved 0.9 Å off their sites, and two O have formed a bond of 1.55 Å.", "At a charge of 0 the defect can capture an electron from the conduction-band bottom, which frees 2.61 eV. The atoms then move, by 1.3 amu^½ Å in mass-weighted distance, and give 0.82 eV to phonons, so the emission peaks at 1.79 eV. Of that relaxation, 0.41 eV is the correction for the cell's size, mostly for the ions' polarisation beyond it. The motion and its forces are only those within the cell. By the forces that set off that motion, the phonons' mean energy is 71 meV, and so the Huang–Rhys factor is 12. That makes the band 0.57 eV wide at half its height in the cold, and 0.61 eV at 300 K. The two states' parabolas cross 0.97 eV up, which is the classical barrier to capture without light. Any error in HSE06's gap passes into these energies. Stiff modes rule the phonons' mean energy, so the Huang–Rhys factor is a lower bound. This isn't the light of a transition within Sm's own d or f shells, which wasn't calculated. The electron is taken from its band's edge, though by this method it first traps itself in this crystal, by 0.67 eV, which would lower the zero-phonon line by as much. In our tests in GaN, this method's emission peaks were 0.15 to 0.9 eV too low.", "By this method a hole also traps itself in the perfect crystal, by 0.64 eV, so no more than the rest of its depth binds it to the defect.", "O₂ is taken as no richer than at 1000 K and 1 bar, and all else is at 0 K. With the Fermi level less than 0.70 eV below the conduction-band bottom its energy is below zero, so it would form until it had pushed the Fermi level back."]}, "run_times": {"this_property": ["Our DFT code, r²SCAN single point (15 atoms, 4×4×4 k-mesh): 6 s on 4 vCPUs (AMD EPYC).", "Our DFT code, HSE06 single point with band energies (15 atoms, 50 k-points, bands at 2 k-points): 29 s on 16 vCPUs (AMD EPYC).", "Our DFT code, r²SCAN single point with band energies (15 atoms, 196 k-points, bands at 4 k-points): 7 s on 4 vCPUs (AMD EPYC).", "Our DFT code, r²SCAN DFPT Γ-point phonons, permittivity and Born charges with their ground state (15 atoms, 4×4×4 k-mesh, further k-points of its own for the field's response): 15 s on 16 vCPUs (AMD EPYC).", "pydefect, finite-size charge corrections, 21 runs: 2 to 4 s each on 4 vCPUs (Intel Xeon), summing to 48 s.", "Its runs, timed or not, include those on the perfect crystal, and any on an element, but not those behind its hull of competing phases."]}}